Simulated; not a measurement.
{"formula": "CaTiIr2Al", "space_group": "I-4m2", "property": "Bader charges", "method": {"name": "r²SCAN, with Bader's analysis of the density", "program": "our DFT code", "known_error": "In our tests on over 100 crystals, our DFT code's and VASP's mean charges of an element differed by 0.01 e in the median, and by about 0.3 e at most, in perchlorates, where our DFT code's match a calculation with all the electrons."}, "notes": ["A Bader charge is not an oxidation state: in a salt it's usually smaller, and in an alloy it also counts how the atoms share the space.", "Our own script averages the atoms' charges, and gives any maximum of the density on a bond between two like atoms of a non-metal or metalloid to those atoms.", "Electrons between the atoms, as in an electride, count as an atom's unless the density has a maximum there.", "The values leave out spin–orbit coupling."], "values": {"mean_charges_e": {"Ca": 1.42, "Ti": 1.43, "Ir": -2.37, "Al": 1.9}, "mean_basin_volumes_Å3": {"Ca": 13.2, "Ti": 10.6, "Ir": 31.2, "Al": 6.8}}, "structure": {"cell": {"a": 4.097, "c": 11.091}, "sites": [["Ca", "2a", 0, 0, 0], ["Ti", "2c", 0, 0.5, 0.25], ["Ir", "4e", 0, 0, 0.3841], ["Al", "2d", 0, 0.5, 0.75]], "relaxed_in": "r²SCAN", "starting_structure": "a calculated one from the Alexandria database"}, "ground_state": {"method": "r²SCAN", "program": "our DFT code", "energy_above_hull_meV_per_atom": 25, "magnetic_order": "none"}, "run_times": {"this_property": ["Our DFT code, r²SCAN single point with Bader charges (5 atoms, 864 k-points): 19 s on 4 vCPUs (AMD EPYC)."]}}